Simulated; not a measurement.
{"formula": "SrFe2P2", "space_group": "I4/mmm", "property": "magnetocrystalline anisotropy and orbital moments", "method": {"name": "r²SCAN with spin–orbit coupling, in the projected form, by second variation, summed by tetrahedra", "program": "dft", "known_error": "On 20 ferromagnetic metals in our tests, given their measured structures and orders, it had the measured easy direction for 16 and the anisotropy constant within a factor of two for 10, but another order can reverse its sign. r²SCAN has no unique form for spins that can tilt. On 60 random magnets with small cells, in the DFT code but with smearing, older PAW data and coarser k-meshes, the spin–orbit part in its multicollinear form, which we trust less, differed from the projected form's by a median of 21%, and had the other sign for 6. In the projected form, second variation came within 10% of self-consistent runs for 56 of the 58 of those that had both."}, "notes": ["In the calculated order, spins are opposed in half of the Fe–Fe pairs at 2.72 Å and in all at 3.85 Å. The real crystal's pattern can be another.", "The anisotropy is for 0 K, and includes the dipolar energy. We haven't tested the orbital moments against measurements.", "The remaining notes are on the crystal's structure and ground state.", "In square sheets of Fe in tetrahedra, r²SCAN gives moments that are too large, and often a gap. Real crystals with such sheets are mostly metals, with smaller moments or, as in FeSe and LiFeAs, no magnetic order.", "r²SCAN can give a metal moments that are too large, or that the real one lacks, and can choose the wrong order."], "caution": "The crystal's structure or ground state is in some doubt; see the notes after the results.", "values": {"anisotropy_constant_MJ_per_m3": 0.076, "anisotropy_energy_meV_per_magnetic_atom": 0.021, "easy_axis": "c", "hard_axis": "[110]", "direction_is_clear_of_the_k_point_error": true, "orbital_moments_μB": {"spins along c": {"Fe": 0.046}, "spins along [1 −1 0]": {"Fe": 0.051}}}, "structure": {"cell": {"a": 3.846, "c": 11.981}, "sites": [["Sr", "2a", 0, 0, 0], ["Fe", "4d", 0, 0.5, 0.25], ["P", "4e", 0, 0, 0.3536]], "relaxed_in": "r²SCAN", "starting_structure": "a calculated one from the Materials Project"}, "ground_state": {"method": "r²SCAN", "program": "dft", "energy_above_hull_meV_per_atom": 0, "magnetic_order": "antiferromagnetic"}, "notes_on_the_results": {"notes": ["Spin–orbit coupling is added to the collinear state by second variation. In r²SCAN the spin moments within atomic spheres are Fe ±2.45 μB.", "The easiest direction is c. Spins along [1 −1 0] cost 0.0209 meV per magnetic atom more, and along [110], the hardest, 0.0718. The barrier between the first two is K = 0.076 MJ/m³, to within about 0.006 from the k-points and how they are summed. The order has less symmetry than the crystal, and this is for the domain whose spins are reversed by the shortest step along [1 −1 1] and kept by that along [111].", "In meV per magnetic atom, the energy along [1 −1 0] less that along c is made of +0.058 from spin–orbit coupling in second variation with smearing, −0.003 from removing the smearing and −0.033 from the dipolar fields between the atoms (without a sample's shape). Half the change in each element's spin–orbit energy is Sr −0.009, Fe +0.081, P −0.015. That splits what two elements cause together equally between them, and would add up to the first part if second order were exact.", "Orbital moments are means over a site's atoms, projected on orthogonalised (Löwdin) atomic orbitals, in second variation, and positive where parallel to the atom's spin.", "The dipolar part is summed over the spin density of the run without spin–orbit coupling. It leaves out each atom's field on itself, taking an atom to be all the points that lie nearest to it. With touching spheres as the atoms, it would be −0.031 meV per magnetic atom, in place of −0.033.", "In its projected form, r²SCAN sees the spin density only along the direction that is being tested, so a tilt of the spins away from that direction has no exchange field.", "The finest k-mesh has 2,048 points. The directions' energies are summed on it by tetrahedra, which have no smearing but converge more slowly with the k-mesh. The density, the spin and orbital moments and the elements' shares have a Gaussian smearing of 0.1 eV. The PAW data and the cutoff, of 561 eV, are the defaults of the DFT code.", "The remaining notes are on the crystal's structure and ground state.", "In its magnetic order, a distortion strains the crystal by up to 1.6%, which is averaged out in the structure that is given."]}, "run_times": {"this_property": ["r²SCAN single point (10 atoms, 256 k-points, spin-polarised): 51 s on 4 vCPUs (Intel Xeon).", "NumPy and SciPy, dipolar sum over the spin density: 10 s on 4 vCPUs (Intel Xeon).", "r²SCAN single point with force-theorem magnetic anisotropy, continued from the converged state, 2 runs (10 atoms, 256 k-points, spin-polarised): 4.5 min and 10 min (2,048-point k-mesh for the non-self-consistent bands) on 4 vCPUs (Intel Xeon).", "Together these used 63 vCPU-minutes."]}}